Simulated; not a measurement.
{"formula": "La2YNi", "space_group": "Cmcm", "property": "plasma frequency and Fermi velocity", "method": {"name": "r²SCAN", "program": "The DFT code and BoltzTraP2 26.3.1", "known_error": "In our tests on 28 metals, its plasma frequencies missed the measured ones by 13% in the median and were mostly too high, most of all in the magnets Fe and FeSn, at 1.7 and 2.6 times the measured."}, "notes": ["BoltzTraP2 interpolated the bands from 430 irreducible k-points. The sums over the Fermi surface are at 300 K, without spin–orbit coupling. The plasma frequency is Drude's, unscreened. All electrons are taken to have one mean free path λ, which isn't calculated. Correlations that make electrons heavier are left out.", "These are the figures of the magnetic order that is given, and can change much with that order."], "caution": "The crystal's structure or ground state is in some doubt; see the notes after the results.", "structure": {"cell": {"a": 5.044, "b": 11.978, "c": 7.613}, "sites": [["La", "8f", 0, 0.1512, 0.0312], ["Y", "4c", 0, 0.4679, 0.25], ["Ni", "4c", 0, 0.6987, 0.25]], "relaxed_in": "r²SCAN", "starting_structure": "a calculated one from the Alexandria database"}, "values": {"plasma_frequency_eV": 2.57, "rms_fermi_velocity_1e5_m_per_s": 2.89, "resistivity_times_mean_free_path_1e-16_ohm_m2": 22.8, "lowest_plasma_frequency_eV": 1.71, "highest_plasma_frequency_eV": 3.08, "resistivity_times_mean_free_path_along_best_axis_1e-16_ohm_m2": 16.1, "resistivity_times_mean_free_path_along_worst_axis_1e-16_ohm_m2": 46.3, "spin_polarisation_of_current_percent": -1}, "ground_state": {"method": "r²SCAN", "program": "dft", "energy_above_hull_meV_per_atom": 67, "magnetic_order": "ferromagnetic"}, "notes_on_the_results": {"notes": ["The plasma frequency is 3.08 eV along a, 2.72 along c and 1.71 along b, with a root mean square of 2.57.", "The resistivity times λ is 16.1 × 10⁻¹⁶ Ω m² along a, 20.8 along c and 46.3 along b, with a harmonic mean of 22.8.", "The mean plasma frequency is 1.81 eV for the majority spin and 1.83 eV for the minority spin, which add in squares. In these sums the two spins have 0.43 and 0.44 states per eV and atom, with root-mean-square velocities of 2.89 and 2.88 × 10⁵ m/s. With one relaxation time, the current's spin polarisation is 1%, in favour of the minority spin.", "The remaining notes are on the crystal's structure and ground state.", "Another structure of this formula, one from Alexandria in space group Pnma, lies 41 meV per atom below the crystal.", "DFT often gives a metal weak moments that the real one lacks, so this one's may not be real."]}, "run_times": {"this_property": ["r²SCAN single point with band energies, 5 runs (8 atoms, 480 k-points, spin-polarised): from 49 s to 2.2 min (both of those: bands at 320 k-points) on 16 vCPUs (Intel Xeon), summing to 6.0 min.", "BoltzTraP2, band interpolation and Boltzmann transport, 3 runs (8 atoms, 15 bands): from 4 s (70 irreducible k-points) to 4 s (430 irreducible k-points) on 4 vCPUs (AMD EPYC), summing to 12 s.", "Together these used 97 vCPU-minutes."]}}